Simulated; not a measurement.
{"formula": "Ba6PdAu", "space_group": "R-3", "property": "relaxed structure and formation energy", "method": {"name": "r²SCAN", "program": "dft", "known_error": "On alloys and other crystals with few anions or none in our tests, it missed measured formation enthalpies by 0.05 eV per atom and volumes by 1.5% on average. Its competing phases and elements may have used any of our builds. Put on one zero, their energies agreed within 0.13 meV per atom in nine of ten, but about one magnetic run in fifty ended in another state."}, "notes": ["A learned potential took the relaxation's first steps, and DFT finished it. No distortion of lower symmetry was looked for, except any that an order of spins or orbitals brings, so the crystal may be unstable against one.", "The values with spin–orbit coupling rest on a further run, with no atom moved and the spins started along c. All the others leave it out.", "The hull is built from a list of measured and predicted phases of these elements, in the same method. Most of those were relaxed by a learned potential and then loosely by DFT, which in a few left the potential's cell as it was.", "In our tests the cohesive energies of 22 transition metals missed by 0.4 eV per atom on average, and a compound carries its elements' errors in proportion.", "The states at the Fermi level are averaged over about 0.1 eV.", "The formation energy is relative to bcc Ba, fcc Pd (ferromagnetic in r²SCAN, unlike the real metal; the moments lower that metal by about 10 meV per Pd atom) and fcc Au.", "Our list of phases has no other structure of this formula, so none was compared.", "r²SCAN can give a metal moments that are too large, or that the real one lacks, and can choose the wrong order."], "caution": "Some of these results are doubtful; see the notes after them.", "structure": {"cell": {"a": 7.987, "c": 22.85}, "sites": [["Ba", "18f", 0.0067, 0.3269, 0.0819], ["Pd", "3a", 0, 0, 0], ["Au", "3b", 0, 0, 0.5]], "relaxed_in": "r²SCAN", "before_relaxation": {"source": "a calculated one from the Open Quantum Materials Database", "space_group": "R-3", "cell": {"a": 7.955, "c": 22.862}, "sites": [["Ba", "18f", 0.003, 0.3276, 0.0816], ["Pd", "3a", 0, 0, 0], ["Au", "3b", 0, 0, 0.5]]}}, "values": {"formation_energy_eV_per_atom": -0.389, "energy_above_hull_meV_per_atom": 5, "cohesive_energy_eV_per_atom": 2.86, "band_gap_eV": 0.0, "states_at_fermi_level_per_eV_per_atom": 0.74, "unenhanced_sommerfeld_coefficient_mJ_per_K2_per_mol_of_atoms": 1.74, "density_g_per_cm3": 4.45, "volume_Å3_per_atom": 52.59, "magnetic_order": "ferromagnetic", "kind_of_order_is_decided_in_this_method": false, "net_moment_μB_per_formula_unit": 0.58, "formation_energy_with_spin_orbit_eV_per_atom": -0.386, "band_gap_with_spin_orbit_eV": 0.0, "states_at_fermi_level_with_spin_orbit_per_eV_per_atom": 0.74, "dimensions_of_bonding": 3, "is_polar": false, "nearest_neighbours_Å": {"Ba–Pd": 3.19, "Ba–Au": 3.29}, "neighbours": {"Ba": "1 Pd at 3.19 Å and 1 Au at 3.29 Å (Pd–Ba–Au 135°)", "Pd": "6 Ba at 3.19 Å [octahedron]", "Au": "6 Ba at 3.29 Å [octahedron]"}, "lowest_mixture_of_other_formulas": [{"formula": "Ba3Au", "space_group": "P6_322", "share_of_atoms": 0.5, "formation_energy_eV_per_atom": -0.436, "structure_is_from": "our own calculations"}, {"formula": "Ba10Pd3", "space_group": "C2", "share_of_atoms": 0.406, "formation_energy_eV_per_atom": -0.328, "structure_is_from": "our own calculations"}, {"formula": "Ba2Pd", "space_group": "R3m", "share_of_atoms": 0.094, "formation_energy_eV_per_atom": -0.452, "structure_is_from": "OQMD"}], "energy_above_that_mixture_meV_per_atom": 5}, "notes_on_the_results": {"notes": ["The relaxed crystal is itself among the listed phases, one from OQMD.", "The magnetic order is undecided, since no order with opposed spins was tried."]}, "run_times": {"relaxation_and_ground_state": ["The learned potential PET-MAD, first guess at the structure, which DFT may not use (8 atoms): 14 s on 4 vCPUs (AMD EPYC).", "r²SCAN single point, 4 runs (8 atoms): from 11 s (98 k-points, light settings) to 32 s (98 k-points, spin-polarised, light settings) on 4 vCPUs (AMD EPYC), summing to 89 s.", "r²SCAN relaxation, 4 runs (8 atoms): from 9 s (100 k-points, 4 steps) to 49 s (245 k-points, spin-polarised, 4 steps) on 16 vCPUs (AMD EPYC), summing to 1.7 min.", "r²SCAN single point with band energies (8 atoms, 245 k-points, bands at 112 k-points, spin-polarised): 57 s on 16 vCPUs (AMD EPYC).", "r²SCAN single point with density of states (8 atoms, 4×4×4 k-mesh, 8×8×8 k-mesh for the density of states, spin-polarised): 20 s on 16 vCPUs (AMD EPYC).", "r²SCAN+SOC single point with density of states (8 atoms, 4×4×4 k-mesh, 8×8×8 k-mesh for the density of states): 93 s on 16 vCPUs (AMD EPYC).", "Together these used 80 vCPU-minutes."]}}